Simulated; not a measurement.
{"formula": "FeRu3Si2", "space_group": "P4/mmm", "property": "Mössbauer parameters", "of": {"nucleus": "99Ru"}, "method": {"name": "r²SCAN", "program": "dft", "known_error": "In our tests its isomer shifts missed 11 measured ones by 0.06 mm/s on average, of a range of 1.9."}, "notes": ["The parameters are for atoms at rest. Velocities are for the γ ray of 89.4 keV. The coupling is eQVzz, for the excited level's tabulated quadrupole moment Q of +231 mb (Stone, IAEA, INDC(NDS)-0833, 2021). A site's number counts its element's sites in the structure's order.", "The hyperfine field rests on the calculated magnetic order, leaves out its orbital and dipolar parts, which can be as large, and isn't given as a value. In our tests on two oxides, with parallel spins, it was 0.9 and 2.9 times the measured one.", "The isomer shift is against Ru metal, from the density at the nucleus by a straight line that is fitted to the measured shifts of 11 sites. Four of those are complex ions, which we calculated in salts of our own choice. We haven't compared this nucleus's calculated couplings with measured ones.", "The gradients are those of the magnetic state, whose order, uneven filling of the orbitals or slight distortion can give a site a gradient or an asymmetry that the structure's symmetry forbids.", "The remaining notes are on the crystal's structure and ground state.", "r²SCAN puts the magnetic metals Cr, Fe and Co too low in energy beside many of their compounds, so one that has been made can seem unstable, most of all where that element is among its competing phases.", "r²SCAN can give a metal moments that are too large, or that the real one lacks, and can choose the wrong order."], "caution": "Some of these results are doubtful; see the notes after them.", "structure": {"cell": {"a": 2.929, "c": 8.822}, "sites": [["Fe", "1a", 0, 0, 0], ["Ru", "1d", 0.5, 0.5, 0.5], ["Ru", "2h", 0.5, 0.5, 0.1773], ["Si", "2g", 0, 0, 0.3315]], "relaxed_in": "r²SCAN", "starting_structure": "a calculated one from the Alexandria database"}, "values": {"sites": {"Ru1": {"isomer_shift_mm_per_s": -0.47, "quadrupole_coupling_mm_per_s": -0.2, "Vzz_1e21_V_per_m2": -2.63, "asymmetry": 0, "Vzz_axis": "along c (towards a neighbouring Ru)", "contact_hyperfine_field_T": null}, "Ru2": {"isomer_shift_mm_per_s": -0.33, "quadrupole_coupling_mm_per_s": 0.04, "contact_hyperfine_field_T": null}}, "mean_isomer_shift_mm_per_s": -0.37}, "ground_state": {"method": "r²SCAN", "program": "dft", "energy_above_hull_meV_per_atom": 57, "magnetic_order": "antiferromagnetic"}, "notes_on_the_results": {"notes": ["At Ru1 the calculation gives a contact hyperfine field of zero.", "At Ru2, a coarser mesh of k-points changes the quadrupole coupling by 0.02 mm/s.", "So its gradient, in 10²¹ V/m², isn't given as a value: Vzz = +0.49 along c and η = 0.", "At Ru2 the calculation gives a contact hyperfine field of size 33.0 T.", "By Löwdin's projections, Ru1's d orbitals hold 7.58 electrons, and dxy + dx²−y² − (dxz + dyz)/2 − dz² is +0.02, with z along the axis of Vzz; Ru2's d orbitals hold 7.58 electrons, and dxy + dx²−y² − (dxz + dyz)/2 − dz² is −0.01, with z along the axis of Vzz. These counts move charge from anions to cations, so they compare only between sites with like neighbours, and to about 0.03 electron. A positive imbalance makes Vzz more positive, but uneven p orbitals, which aren't counted, often outweigh it."]}, "run_times": {"this_property": ["r²SCAN single point with electric field gradients, 2 runs (12 atoms, spin-polarised): 22 s (576 k-points) and 44 s (1,350 k-points) on 16 vCPUs (AMD EPYC).", "r²SCAN single point (12 atoms, 576 k-points, spin-polarised): 25 s on 16 vCPUs (AMD EPYC).", "Together these used 24 vCPU-minutes."]}}